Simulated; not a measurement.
{"formula": "KV2O4(IO3)3", "space_group": "Ima2", "property": "relaxed structure and ground state", "method": {"name": "r²SCAN", "program": "dft", "spin_orbit_shift_from": {"band gap": "r²SCAN+SOC", "formation energy": "r²SCAN+SOC"}, "in_general": "The crystal is relaxed with density functional theory in a plane-wave PAW code, using r²SCAN, a meta-GGA functional, with spin. DFT starts from a learned potential's guess (PET-MAD or PET-OMat) where that lies near the starting structure, and from the starting structure too where the guess goes far. A few collinear magnetic orders are tried wherever a moment survives, and the relaxation keeps the starting symmetry unless such an order lowers it. All this is at 0 K, for perfectly ordered crystals, without zero-point energy, spin–orbit coupling, a Hubbard U or long-range dispersion forces."}, "structure": {"cell": {"a": 13.806, "b": 10.267, "c": 8.093}, "sites": [["K", "4b", 0.25, 0.1064, 0.0047], ["V", "8c", 0.129, 0.017, 0.4594], ["I", "4b", 0.25, 0.7199, 0.2141], ["I", "8c", 0.0113, 0.2457, 0.2268], ["O", "4a", 0, 0, 0.5043], ["O", "4b", 0.25, 0.5191, 0.8795], ["O", "4b", 0.25, 0.6525, 0.4179], ["O", "8c", 0.0408, 0.1581, 0.9037], ["O", "8c", 0.1005, 0.11, 0.2551], ["O", "8c", 0.0973, 0.6597, 0.7982], ["O", "8c", 0.1496, 0.6175, 0.1309], ["O", "8c", 0.1531, 0.141, 0.5743]], "relaxed_in": "r²SCAN", "starting_structure": "a measured one from the Crystallography Open Database", "before_relaxation": {"space_group": "Ima2", "cell": {"a": 14.136, "b": 10.201, "c": 8.064}, "sites": [["K", "4b", 0.25, 0.1102, 0], ["V", "8c", 0.1285, 0.0163, 0.4576], ["I", "4b", 0.25, 0.7178, 0.2138], ["I", "8c", 0.0088, 0.2446, 0.2306], ["O", "4a", 0, 0, 0.5167], ["O", "4b", 0.25, 0.5158, 0.8722], ["O", "4b", 0.25, 0.6489, 0.4195], ["O", "8c", 0.0384, 0.1574, 0.9034], ["O", "8c", 0.0968, 0.111, 0.2551], ["O", "8c", 0.0973, 0.6564, 0.8021], ["O", "8c", 0.1522, 0.6196, 0.1287], ["O", "8c", 0.1542, 0.1411, 0.5747]]}}, "values": {"volume_Å3_per_atom": 15.1, "density_g_per_cm3": 4.22, "formation_energy_eV_per_atom": -1.263, "cohesive_energy_eV_per_atom": 3.94, "band_gap_eV": 1.85, "least_direct_gap_eV": 1.85, "formation_energy_with_spin_orbit_eV_per_atom": -1.253, "band_gap_with_spin_orbit_eV": 1.85, "magnetic_order": "none"}, "measured": ["Measured at an unlisted temperature: a = 14.136 Å, b = 10.201 Å and c = 8.064 Å (Sun et al., Journal of the American Chemical Society, 2011; COD 4105915). The relaxed volume is 1.4% smaller. In the measured cell, the relaxed fractional coordinates put every atom within 0.10 Å of its measured place."], "notes_on_the_results": {"notes": ["Relaxed KV₂O₄(IO₃)₃: space group Ima2, 38 atoms in the primitive cell, 15.10 Å³ per atom, 4.22 g/cm³", "Neighbours: K has 8 O at 2.75 to 3.30 Å [2 more O at 3.75 Å]. V has 6 O (1 at 1.61, 4 at 1.83 to 1.98 and 1 at 2.28 Å) [VO₆ octahedron, uneven bonds, angles 79 to 100°]. I1 and I2 have 3 O at 1.79 to 1.87 Å [IO₃ trigonal pyramid]. O1 has 2 V at 1.83 Å (157° apart). O2 has 2 V at 1.83 Å (132° apart) and 1 K at 3.30 Å. O3 and O4 have 1 I at 1.79 Å and 1 K at 2.75 to 3.05 Å. O5 has 1 I at 1.87 Å, 1 V at 1.95 Å (I–O–V 127°) and 1 K at 2.89 Å. O6 has 1 I at 1.83 Å and 1 V at 2.28 Å (I–O–V 136°). O7 has 1 I at 1.86 Å and 1 V at 1.98 Å (I–O–V 139°). O8 has 1 V at 1.61 Å and 1 K at 2.97 Å. The shortest V–V distance is 3.34 Å.", "Formation energy: −1.263 eV per atom, from bcc K (space group Im-3m), bcc V (space group Im-3m), solid I₂ (space group Cmce) and O₂ molecules.", "Magnetism: no moments survive from a start with parallel spins.", "Band gap (r²SCAN): 1.85 eV, direct, at the zone-boundary point k = (1, 0, 0). Here k is in the reciprocal axes of the conventional cell.", "Band gap in r²SCAN, with spin–orbit coupling: 1.85 eV, against 1.85 eV without it. With it the gap is direct, or nearly so.", "In r²SCAN the coupling raises the formation energy by 0.010 eV per atom, to −1.253."]}, "run_times": {"this_calculation": ["The learned potential PET-OMat, first guess at the structure, which DFT may not use (38 atoms): 9 s on 4 vCPUs (Intel Xeon).", "r²SCAN single point, 2 runs (38 atoms): 49 s (72 k-points) and 71 s (3×3×3 k-mesh, spin-polarised) on 16 vCPUs (Intel Xeon).", "r²SCAN single point (38 atoms, 16 k-points): 61 s on 4 vCPUs (Intel Xeon).", "r²SCAN relaxation (38 atoms, 3×3×3 k-mesh, 8 steps): 70 s on 16 vCPUs (Intel Xeon).", "r²SCAN single point with band energies, 3 runs (38 atoms, 3×3×3 k-mesh): from 9 s (bands at 4 k-points) to 19 s (bands at 35 k-points) on 16 vCPUs (AMD EPYC), summing to 41 s.", "r²SCAN+SOC single point with band energies (38 atoms, 16 k-points, bands at 9 k-points): 36 s on 16 vCPUs (AMD EPYC).", "Together these used 76 vCPU-minutes."]}}